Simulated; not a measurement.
{"formula": "Li2MnSiO4", "space_group": "Pmn2_1", "property": "refractive index and optical absorption", "method": {"name": "r²SCAN+U by independent particles, moved to HSE06's gap, without excitons, local fields, phonons or spin–orbit coupling", "program": "dft", "known_error": "We have no test on magnets, and in our tests on 54 other crystals with direct gaps over 1.2 eV, it missed the refractive index measured below the gap by 3% on average."}, "notes": ["In a magnet one shift for all transitions is crude, and those within an ion's own shell, which colour many such crystals, are missing.", "The onsets share the error of HSE06's gap. We have no test on such salts of divalent manganese, and in our tests on ten ionic halides without moments, to which it gave 4 to 6 eV, HSE06 was 1.1 to 2.6 eV narrower than the measured band gap.", "The remaining notes are on the crystal's structure and ground state.", "In our tests on oxides of divalent Mn or Ni, the gap in r²SCAN with a U was mostly too narrow, by up to 1.8 eV.", "r²SCAN+U can choose the wrong magnetic order, or give one to a crystal that really has none."], "values": {"refractive_index_at_long_wavelengths": 1.68, "electronic_permittivity": 2.81, "refractive_index_at_589_nm": 1.69, "refractive_index_at_589_nm_by_polarisation": {"along a": 1.7, "along b": 1.68, "along c": 1.7}, "birefringence_at_long_wavelengths": 0.016, "birefringence_at_589_nm": 0.018, "abbe_number": 54, "onset_of_direct_absorption_at_1_per_μm_eV": 5.25, "onset_above_band_gap_eV": 0.34, "onset_of_direct_absorption_at_10_per_μm_eV": 6.5, "direct_absorption_at_589_nm_per_μm": 0, "efficiency_of_an_ideal_solar_cell_0.5_μm_thick_by_direct_absorption_percent": 0.0}, "structure": {"cell": {"a": 6.312, "b": 5.343, "c": 4.968}, "sites": [["Li", "4b", 0.2492, 0.1691, 0], ["Mn", "2a", 0, 0.3297, 0.4971], ["Si", "2a", 0, 0.6793, 0.0071], ["O", "2a", 0, 0.3839, 0.913], ["O", "2a", 0, 0.6875, 0.3365], ["O", "4b", 0.2118, 0.8212, 0.8932]], "relaxed_in": "r²SCAN+U (U = 1.7 eV on Mn)", "starting_structure": "a measured one from the Crystallography Open Database"}, "ground_state": {"method": "r²SCAN+U", "program": "dft", "energy_above_hull_meV_per_atom": 0, "magnetic_order": "antiferromagnetic"}, "notes_on_the_results": {"notes": ["Every transition is moved up by 0.98 eV, which makes the least direct gap 4.95 eV, as in HSE06. The band gap in HSE06 is 4.92 eV, and without phonons nothing is absorbed between the two.", "The transition across r²SCAN+U's least direct gap is weak: its Kane energy 2|p|²/m is 0.05 eV, as a mean over polarisations (0.01 along a, 0.00 along b and 0.14 along c). The first transition at that point whose mean Kane energy is 1 eV or more lies 1.88 eV higher.", "Direct absorption that is under 1 per μm, but can still matter in a thick piece, begins at the least direct gap of 4.95 eV.", "Some polarisation reaches 1 per μm at 5.14 eV, and at 5.58 eV all of them do, a spread of 0.44 eV. By axis, it is first reached at 5.58 eV along a, 5.15 eV along b and 5.14 eV along c.", "Up to 12 eV, the mean ε₂, smoothed, has peaks of 0.96 at 6.9 eV, 2.8 at 10.1 eV and 2.9 at 11.3 eV."]}, "run_times": {"this_property": ["HSE06 single point with band energies (32 atoms, 16 k-points, bands at 3 k-points, spin-polarised): 73 s on 16 vCPUs (AMD EPYC).", "r²SCAN+U single point with independent-particle optics, 2 runs (32 atoms, 5×5×5 k-mesh, spin-polarised): 49 s (1 k-point for the optics, 70 empty bands) and 13 min (100 empty bands) on 16 vCPUs (AMD EPYC).", "Together these used 4.0 vCPU-hours."]}}